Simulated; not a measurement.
{"material": "amorphous Al₀.₅Ti₀.₅O₁.₅N₀.₁₇ on 4H-SiC", "family": "amorphous insulators on GaN and silicon carbide", "design": {"channel": "4H-SiC", "host": "Ti", "guest": "Al", "share": 0.5, "nitrogen": 0.1}, "what": "one periodic stack of amorphous Al₀.₅Ti₀.₅O₁.₅N₀.₁₇ and 4H-SiC(0001), with two interfaces", "formula": "Al20Ti20C120H24N8O70Si120", "method": "Quenched from the melt with the learned potential PET-MAD, and partly relaxed in r²SCAN with the channel's inner planes held. The barriers use this stack's line-up, HSE06 edges for the channel, and dielectric-dependent PBE0 edges for the vibrating glass. The channel is two mirrored halves, whose backs are capped with hydrogen and face each other across a gap.", "check_against_measurements": {"summary": "Barriers for holes were compared with 18 photoemission values from three groups, mostly of simple oxides on GaN. A change of insulator within one group's values was 0.63 eV off, against 1.03 eV for predicting no change, but among the metal oxides alone it was hardly better than predicting no change. Barriers for electrons failed the same check (1.6 eV off, no better than no change), and oxynitrides, the interface's own dipole and the other properties are unchecked.", "properties": {"barrier for holes": {"bar": "missed, with an error in a change of 0.63 eV, where 0.5 was allowed and predicting no change gives 1.03", "least_change_taken_as_resolved": "0.65 eV"}}, "failed": {"barrier for electrons": "an error in a change of 1.63 eV, against a bar of 0.50 and 1.60 for predicting no change"}}, "known_limit": "Against 12 measured cases on GaN and SiC, ten of this method's conduction edges were within about 0.8 eV, as often high as low. MgO's was about 3 eV too low, and that of an oxide of Al and Ti 1.5 eV too high. So a change in the barrier for electrons between insulators was no better than predicting none.", "caveats": ["By our own rule, a cell is partly crystallised if its cations' strongest Bragg peak is over half a perfect crystal's. Glassy ones have 0.15 to 0.4 of it, and some lie between.", "The hybrid's gaps of these glasses can miss those of real films by about 2 eV either way. Silica's is 9.9 eV against a measured 8.9 (Afanas'ev and Stesmans, 2000), and MgO's barriers on GaN are 2.3 eV for holes and 0.1 for electrons, against a measured 1.2 and 2.8 (Supardan and colleagues, 2019)."], "why_null": "On GaN, this method put the conduction edge about 3 eV too low for MgO, and 1.5 eV too high for an oxide of Al and Ti, so it gives no barrier for electrons for insulators like those.", "against_photoemission": "This very pair wasn't compared. In the check's Al₂O₃ on 4H-SiC, the insulator's conduction edge over the channel's valence edge is 0.82 eV below one group's measured value, and the barrier for holes is 0.71 eV above one group's measured value. In the check's Al₂Hf₂O₇ on 4H-SiC, the insulator's conduction edge over the channel's valence edge is 0.24 eV below one group's measured value, and the barrier for holes is 1.01 eV above one group's measured value. Nitrogen moves the valence edge, and this design may miss by another amount.", "quench_ps": 14.4, "partly_crystallised": false, "strongest_bragg_peak_of_the_cations": 0.359, "barriers_ev": {"electrons": null, "holes": 1.355}, "r2scan_gap_at_one_k_point_ev": 1.502, "largest_force_left_ev_angstrom": 0.421, "structure_from_learned_potential": {"lattice_angstrom": [[9.228, 5.328, 0.0], [-9.228, 5.328, 0.0], [0.0, 0.0, 44.815]], "sites_fractional": [["Si", 0.0004, 0.5047, 0.6109], ["Si", 0.1665, 0.8374, 0.6117], ["Si", 0.9969, 0.0008, 0.611], ["Si", 0.1631, 0.3341, 0.6093], ["Si", 0.3321, 0.6673, 0.6113], ["Si", 0.3291, 0.166, 0.6113], ["Si", 0.4967, 0.4956, 0.6127], ["Si", 0.6682, 0.8331, 0.6119], ["Si", 0.4977, 0.9979, 0.6113], ["Si", 0.6671, 0.338, 0.612], ["Si", 0.8355, 0.6671, 0.6109], ["Si", 0.8298, 0.1699, 0.6137], ["C", 0.1677, 0.6708, 0.5971], ["C", 0.3324, 0.0017, 0.5976], ["C", 0.1637, 0.1667, 0.5968], ["C", 0.3339, 0.5013, 0.5976], ["C", 0.5005, 0.8321, 0.5977], ["C", 0.4971, 0.3318, 0.5978], ["C", 0.6649, 0.6632, 0.5985], ["C", 0.8318, 0.003, 0.598], ["C", 0.6638, 0.1679, 0.5986], ["C", 0.8338, 0.5012, 0.5967], ["C", 0.9996, 0.8351, 0.5972], ["C", 0.9969, 0.3351, 0.5977], ["Si", 0.1669, 0.6676, 0.5552], ["Si", 0.3332, 0.0004, 0.5554], ["Si", 0.166, 0.1663, 0.555], ["Si", 0.3341, 0.5007, 0.5553], ["Si", 0.5001, 0.833, 0.5555], ["Si", 0.4995, 0.333, 0.5555], ["Si", 0.6659, 0.6656, 0.5557], ["Si", 0.833, 0.0009, 0.5557], ["Si", 0.6662, 0.1669, 0.556], ["Si", 0.8335, 0.5001, 0.5551], ["Si", 0.0, 0.8335, 0.5552], ["Si", 0.9988, 0.3333, 0.5554], ["C", 0.1667, 0.5, 0.5414], ["C", 0.3333, 0.8333, 0.5414], ["C", 0.1667, 1.0, 0.5414], ["C", 0.3333, 0.3333, 0.5414], ["C", 0.5, 0.6667, 0.5414], ["C", 0.5, 0.1667, 0.5414], ["C", 0.6667, 0.5, 0.5414], ["C", 0.8333, 0.8333, 0.5414], ["C", 0.6667, 1.0, 0.5414], ["C", 0.8333, 0.3333, 0.5414], ["C", 0.0, 0.6667, 0.5414], ["C", 0.0, 0.1667, 0.5414], ["Si", 0.1667, 0.5, 0.4991], ["Si", 0.3333, 0.8333, 0.4991], ["Si", 0.1667, 1.0, 0.4991], ["Si", 0.3333, 0.3333, 0.4991], ["Si", 0.5, 0.6667, 0.4991], ["Si", 0.5, 0.1667, 0.4991], ["Si", 0.6667, 0.5, 0.4991], ["Si", 0.8333, 0.8333, 0.4991], ["Si", 0.6667, 1.0, 0.4991], ["Si", 0.8333, 0.3333, 0.4991], ["Si", 0.0, 0.6667, 0.4991], ["Si", 0.0, 0.1667, 0.4991], ["C", 0.1667, 0.6667, 0.4851], ["C", 0.3333, 0.0, 0.4851], ["C", 0.1667, 0.1667, 0.4851], ["C", 0.3333, 0.5, 0.4851], ["C", 0.5, 0.8333, 0.4851], ["C", 0.5, 0.3333, 0.4851], ["C", 0.6667, 0.6667, 0.4851], ["C", 0.8333, 0.0, 0.4851], ["C", 0.6667, 0.1667, 0.4851], ["C", 0.8333, 0.5, 0.4851], ["C", 0.0, 0.8333, 0.4851], ["C", 0.0, 0.3333, 0.4851], ["Si", 0.1667, 0.6667, 0.4429], ["Si", 0.3333, 0.0, 0.4429], ["Si", 0.1667, 0.1667, 0.4429], ["Si", 0.3333, 0.5, 0.4429], ["Si", 0.5, 0.8333, 0.4429], ["Si", 0.5, 0.3333, 0.4429], ["Si", 0.6667, 0.6667, 0.4429], ["Si", 0.8333, 0.0, 0.4429], ["Si", 0.6667, 0.1667, 0.4429], ["Si", 0.8333, 0.5, 0.4429], ["Si", 0.0, 0.8333, 0.4429], ["Si", 0.0, 0.3333, 0.4429], ["C", 1.0, 0.5, 0.429], ["C", 0.1667, 0.8333, 0.429], ["C", 0.0, 0.0, 0.429], ["C", 0.1667, 0.3333, 0.429], ["C", 0.3333, 0.6667, 0.429], ["C", 0.3333, 0.1667, 0.429], ["C", 0.5, 0.5, 0.429], ["C", 0.6667, 0.8333, 0.429], ["C", 0.5, 1.0, 0.429], ["C", 0.6667, 0.3333, 0.429], ["C", 0.8333, 0.6667, 0.429], ["C", 0.8333, 0.1667, 0.429], ["Si", 1.0, 0.5, 0.3868], ["Si", 0.1667, 0.8333, 0.3868], ["Si", 0.0, 0.0, 0.3868], ["Si", 0.1667, 0.3333, 0.3868], ["Si", 0.3333, 0.6667, 0.3868], ["Si", 0.3333, 0.1667, 0.3868], ["Si", 0.5, 0.5, 0.3868], ["Si", 0.6667, 0.8333, 0.3868], ["Si", 0.5, 1.0, 0.3868], ["Si", 0.6667, 0.3333, 0.3868], ["Si", 0.8333, 0.6667, 0.3868], ["Si", 0.8333, 0.1667, 0.3868], ["C", 0.1667, 0.6667, 0.3727], ["C", 0.3333, 0.0, 0.3727], ["C", 0.1667, 0.1667, 0.3727], ["C", 0.3333, 0.5, 0.3727], ["C", 0.5, 0.8333, 0.3727], ["C", 0.5, 0.3333, 0.3727], ["C", 0.6667, 0.6667, 0.3727], ["C", 0.8333, 0.0, 0.3727], ["C", 0.6667, 0.1667, 0.3727], ["C", 0.8333, 0.5, 0.3727], ["C", 0.0, 0.8333, 0.3727], ["C", 0.0, 0.3333, 0.3727], ["H", 0.1667, 0.6667, 0.3488], ["H", 0.3333, 0.0, 0.3488], ["H", 0.1667, 0.1667, 0.3488], ["H", 0.3333, 0.5, 0.3488], ["H", 0.5, 0.8333, 0.3488], ["H", 0.5, 0.3333, 0.3488], ["H", 0.6667, 0.6667, 0.3488], ["H", 0.8333, 0.0, 0.3488], ["H", 0.6667, 0.1667, 0.3488], ["H", 0.8333, 0.5, 0.3488], ["H", 0.0, 0.8333, 0.3488], ["H", 0.0, 0.3333, 0.3488], ["Si", 0.9977, 0.5007, 0.9992], ["Si", 0.1657, 0.8338, 0.0009], ["Si", 0.9985, 0.0056, 0.9984], ["Si", 0.166, 0.3326, 0.0], ["Si", 0.335, 0.6679, 1.0], ["Si", 0.3377, 0.1727, 0.9983], ["Si", 0.5023, 0.5038, 0.0015], ["Si", 0.6685, 0.8389, 0.9994], ["Si", 0.4977, 0.9996, 0.0003], ["Si", 0.6667, 0.3403, 0.001], ["Si", 0.8356, 0.672, 0.0021], ["Si", 0.8331, 0.1704, 0.9986], ["C", 0.1666, 0.6663, 0.0136], ["C", 0.3327, 0.0021, 0.0136], ["C", 0.168, 0.1671, 0.0136], ["C", 0.3338, 0.5019, 0.0139], ["C", 0.5003, 0.8349, 0.014], ["C", 0.5012, 0.3376, 0.015], ["C", 0.6683, 0.6719, 0.0144], ["C", 0.833, 0.005, 0.0139], ["C", 0.6658, 0.1697, 0.0129], ["C", 0.8346, 0.5039, 0.0148], ["C", 0.0015, 0.8388, 0.0138], ["C", 0.9989, 0.3353, 0.0132], ["Si", 0.1666, 0.6662, 0.056], ["Si", 0.333, 0.0006, 0.0559], ["Si", 0.1668, 0.1663, 0.0556], ["Si", 0.3333, 0.5002, 0.0562], ["Si", 0.5001, 0.8337, 0.0561], ["Si", 0.4999, 0.3338, 0.0565], ["Si", 0.667, 0.6677, 0.0565], ["Si", 0.8335, 0.0014, 0.0559], ["Si", 0.6666, 0.167, 0.0558], ["Si", 0.8336, 0.5005, 0.0566], ["Si", 0.0005, 0.8349, 0.0562], ["Si", 0.9995, 0.3333, 0.0557], ["C", 0.1667, 0.5, 0.0701], ["C", 0.3333, 0.8333, 0.0701], ["C", 0.1667, 1.0, 0.0701], ["C", 0.3333, 0.3333, 0.0701], ["C", 0.5, 0.6667, 0.0701], ["C", 0.5, 0.1667, 0.0701], ["C", 0.6667, 0.5, 0.0701], ["C", 0.8333, 0.8333, 0.0701], ["C", 0.6667, 1.0, 0.0701], ["C", 0.8333, 0.3333, 0.0701], ["C", 0.0, 0.6667, 0.0701], ["C", 0.0, 0.1667, 0.0701], ["Si", 0.1667, 0.5, 0.1124], ["Si", 0.3333, 0.8333, 0.1124], ["Si", 0.1667, 1.0, 0.1124], ["Si", 0.3333, 0.3333, 0.1124], ["Si", 0.5, 0.6667, 0.1124], ["Si", 0.5, 0.1667, 0.1124], ["Si", 0.6667, 0.5, 0.1124], ["Si", 0.8333, 0.8333, 0.1124], ["Si", 0.6667, 1.0, 0.1124], ["Si", 0.8333, 0.3333, 0.1124], ["Si", 0.0, 0.6667, 0.1124], ["Si", 0.0, 0.1667, 0.1124], ["C", 0.1667, 0.6667, 0.1264], ["C", 0.3333, 0.0, 0.1264], ["C", 0.1667, 0.1667, 0.1264], ["C", 0.3333, 0.5, 0.1264], ["C", 0.5, 0.8333, 0.1264], ["C", 0.5, 0.3333, 0.1264], ["C", 0.6667, 0.6667, 0.1264], ["C", 0.8333, 0.0, 0.1264], ["C", 0.6667, 0.1667, 0.1264], ["C", 0.8333, 0.5, 0.1264], ["C", 0.0, 0.8333, 0.1264], ["C", 0.0, 0.3333, 0.1264], ["Si", 0.1667, 0.6667, 0.1686], ["Si", 0.3333, 0.0, 0.1686], ["Si", 0.1667, 0.1667, 0.1686], ["Si", 0.3333, 0.5, 0.1686], ["Si", 0.5, 0.8333, 0.1686], ["Si", 0.5, 0.3333, 0.1686], ["Si", 0.6667, 0.6667, 0.1686], ["Si", 0.8333, 0.0, 0.1686], ["Si", 0.6667, 0.1667, 0.1686], ["Si", 0.8333, 0.5, 0.1686], ["Si", 0.0, 0.8333, 0.1686], ["Si", 0.0, 0.3333, 0.1686], ["C", 1.0, 0.5, 0.1825], ["C", 0.1667, 0.8333, 0.1825], ["C", 0.0, 0.0, 0.1825], ["C", 0.1667, 0.3333, 0.1825], ["C", 0.3333, 0.6667, 0.1825], ["C", 0.3333, 0.1667, 0.1825], ["C", 0.5, 0.5, 0.1825], ["C", 0.6667, 0.8333, 0.1825], ["C", 0.5, 1.0, 0.1825], ["C", 0.6667, 0.3333, 0.1825], ["C", 0.8333, 0.6667, 0.1825], ["C", 0.8333, 0.1667, 0.1825], ["Si", 1.0, 0.5, 0.2247], ["Si", 0.1667, 0.8333, 0.2247], ["Si", 0.0, 0.0, 0.2247], ["Si", 0.1667, 0.3333, 0.2247], ["Si", 0.3333, 0.6667, 0.2247], ["Si", 0.3333, 0.1667, 0.2247], ["Si", 0.5, 0.5, 0.2247], ["Si", 0.6667, 0.8333, 0.2247], ["Si", 0.5, 1.0, 0.2247], ["Si", 0.6667, 0.3333, 0.2247], ["Si", 0.8333, 0.6667, 0.2247], ["Si", 0.8333, 0.1667, 0.2247], ["C", 0.1667, 0.6667, 0.2388], ["C", 0.3333, 0.0, 0.2388], ["C", 0.1667, 0.1667, 0.2388], ["C", 0.3333, 0.5, 0.2388], ["C", 0.5, 0.8333, 0.2388], ["C", 0.5, 0.3333, 0.2388], ["C", 0.6667, 0.6667, 0.2388], ["C", 0.8333, 0.0, 0.2388], ["C", 0.6667, 0.1667, 0.2388], ["C", 0.8333, 0.5, 0.2388], ["C", 0.0, 0.8333, 0.2388], ["C", 0.0, 0.3333, 0.2388], ["H", 0.1667, 0.6667, 0.2627], ["H", 0.3333, 0.0, 0.2627], ["H", 0.1667, 0.1667, 0.2627], ["H", 0.3333, 0.5, 0.2627], ["H", 0.5, 0.8333, 0.2627], ["H", 0.5, 0.3333, 0.2627], ["H", 0.6667, 0.6667, 0.2627], ["H", 0.8333, 0.0, 0.2627], ["H", 0.6667, 0.1667, 0.2627], ["H", 0.8333, 0.5, 0.2627], ["H", 0.0, 0.8333, 0.2627], ["H", 0.0, 0.3333, 0.2627], ["N", 0.1684, 0.8473, 0.6512], ["Ti", 0.3238, 0.8351, 0.6697], ["O", 0.8074, 0.9992, 0.9062], ["O", 0.9768, 0.6545, 0.8648], ["O", 0.8442, 0.505, 0.8057], ["O", 0.222, 0.178, 0.9096], ["O", 0.9902, 0.0601, 0.8047], ["O", 0.8479, 0.6684, 0.6476], ["O", 0.7183, 0.5277, 0.7488], ["O", 0.4846, 0.9938, 0.9633], ["O", 0.1428, 0.5864, 0.7915], ["O", 0.8361, 0.5183, 0.9202], ["O", 0.5167, 0.191, 0.7518], ["Al", 0.2796, 0.2916, 0.9418], ["O", 0.9492, 0.35, 0.9], ["Ti", 0.1768, 0.8301, 0.7696], ["O", 0.9052, 0.9087, 0.8562], ["O", 0.4756, 0.9691, 0.6473], ["Al", 0.8497, 0.6864, 0.7262], ["O", 0.1681, 0.4689, 0.7437], ["O", 0.1692, 0.3271, 0.9644], ["Ti", 0.8246, 0.3292, 0.9316], ["O", 0.1092, 0.2321, 0.8614], ["O", 0.306, 0.1654, 0.6482], ["Ti", 0.822, 0.8669, 0.677], ["Ti", 0.5059, 0.016, 0.7308], ["Al", 0.8199, 0.1784, 0.6885], ["O", 0.5882, 0.9061, 0.7315], ["O", 0.6744, 0.3678, 0.6477], ["O", 0.345, 0.99, 0.9177], ["O", 0.0202, 0.6904, 0.7449], ["Al", 0.8241, 0.9992, 0.9441], ["Al", 0.308, 0.3234, 0.6679], ["O", 0.8541, 0.389, 0.7452], ["Al", 0.9599, 0.2636, 0.866], ["O", 0.516, 0.3735, 0.7951], ["O", 0.1557, 0.6477, 0.6932], ["Ti", 0.7041, 0.5263, 0.7902], ["O", 0.9011, 0.2703, 0.7952], ["Al", 0.0014, 0.6815, 0.6711], ["N", 0.361, 0.1929, 0.9607], ["Ti", 0.4656, 0.623, 0.9303], ["O", 0.8295, 0.1681, 0.9609], ["Al", 0.2779, 0.3254, 0.883], ["O", 0.0035, 0.4232, 0.8458], ["O", 0.704, 0.6757, 0.8083], ["Ti", 0.2938, 0.9945, 0.8333], ["Al", 0.989, 0.8195, 0.8715], ["O", 0.0097, 0.1501, 0.7429], ["Ti", 0.3533, 0.1877, 0.7712], ["O", 0.1954, 0.1777, 0.6944], ["Ti", 0.6895, 0.5368, 0.941], ["O", 0.3493, 0.6778, 0.963], ["O", 0.8404, 0.674, 0.9646], ["Ti", 0.9951, 0.0016, 0.7644], ["O", 0.679, 0.1823, 0.7103], ["O", 0.3682, 0.9506, 0.7018], ["N", 0.5917, 0.8131, 0.8511], ["O", 0.4406, 0.9787, 0.8509], ["Al", 0.4798, 0.1357, 0.9413], ["O", 0.9793, 0.498, 0.9626], ["O", 0.6408, 0.6294, 0.9159], ["O", 0.9974, 0.9948, 0.6478], ["Ti", 0.6681, 0.4995, 0.6748], ["Al", 0.1415, 0.0105, 0.6724], ["O", 0.3075, 0.3115, 0.7515], ["Al", 0.8452, 0.1034, 0.8084], ["O", 0.4929, 0.6992, 0.7792], ["O", 0.5175, 0.5159, 0.9645], ["O", 0.8251, 0.182, 0.6493], ["O", 0.1496, 0.6711, 0.9156], ["Al", 0.199, 0.0066, 0.9042], ["O", 0.4849, 0.4701, 0.6502], ["O", 0.4173, 0.3794, 0.8588], ["Ti", 0.2841, 0.5515, 0.7793], ["O", 0.2829, 0.4461, 0.6934], ["Al", 0.6545, 0.8356, 0.7575], ["O", 0.0261, 0.8396, 0.9119], ["O", 0.1539, 0.8099, 0.9641], ["O", 0.1713, 0.8445, 0.8099], ["O", 0.6746, 0.8496, 0.9631], ["Ti", 0.3417, 0.8174, 0.9348], ["Al", 0.9686, 0.4453, 0.8068], ["Ti", 0.438, 0.8197, 0.8671], ["O", 0.6841, 0.8315, 0.6478], ["O", 0.8304, 0.0172, 0.6947], ["Al", 0.6719, 0.337, 0.7308], ["O", 0.1722, 0.3444, 0.6458], ["Al", 0.0851, 0.074, 0.8393], ["O", 0.6457, 0.2134, 0.9196], ["Ti", 0.012, 0.6845, 0.9368], ["O", 0.977, 0.0066, 0.9625], ["O", 0.7105, 0.9399, 0.7917], ["Ti", 0.0127, 0.514, 0.7295], ["Ti", 0.1727, 0.2977, 0.7257], ["O", 0.8239, 0.8292, 0.7498], ["O", 0.9992, 0.8494, 0.6934], ["N", 0.1688, 0.9826, 0.8636], ["Ti", 0.0754, 0.5706, 0.8748], ["O", 0.6686, 0.3539, 0.9643], ["N", 0.1682, 0.0037, 0.7606], ["Ti", 0.1528, 0.489, 0.6741], ["O", 0.0135, 0.525, 0.6474], ["O", 0.8715, 0.5587, 0.6985], ["Al", 0.6126, 0.7702, 0.8132], ["O", 0.3611, 0.896, 0.7608], ["O", 0.3182, 0.664, 0.6485], ["Al", 0.7666, 0.9406, 0.8695], ["O", 0.7187, 0.686, 0.6975], ["N", 0.3341, 0.4552, 0.9148], ["O", 0.2915, 0.4389, 0.8066], ["N", 0.452, 0.7848, 0.9101], ["O", 0.8233, 0.1072, 0.8484], ["N", 0.2832, 0.1513, 0.8135], ["Al", 0.3841, 0.3516, 0.8217], ["O", 0.2537, 0.6671, 0.8598], ["O", 0.9953, 0.3523, 0.6973], ["O", 0.5741, 0.3753, 0.7023]]}, "structure_after_r2scan": {"lattice_angstrom": [[9.228, 5.328, 0.0], [-9.228, 5.328, 0.0], [0.0, 0.0, 44.815]], "sites_fractional": [["Si", 0.0011, 0.5019, 0.6111], ["Si", 0.1673, 0.8347, 0.6118], ["Si", 0.9974, 0.9979, 0.611], ["Si", 0.1643, 0.3316, 0.6093], ["Si", 0.333, 0.6649, 0.6112], ["Si", 0.3301, 0.1637, 0.6109], ["Si", 0.4972, 0.4931, 0.6124], ["Si", 0.6689, 0.8313, 0.6118], ["Si", 0.4979, 0.9957, 0.6113], ["Si", 0.6678, 0.3356, 0.6117], ["Si", 0.8356, 0.6645, 0.6107], ["Si", 0.8316, 0.1671, 0.6132], ["C", 0.1683, 0.6684, 0.5973], ["C", 0.3329, 0.9994, 0.5975], ["C", 0.1641, 0.1644, 0.5969], ["C", 0.3342, 0.4991, 0.5976], ["C", 0.5013, 0.8305, 0.5978], ["C", 0.4979, 0.3299, 0.5975], ["C", 0.6652, 0.6616, 0.5985], ["C", 0.8328, 0.0006, 0.5979], ["C", 0.6647, 0.1655, 0.5987], ["C", 0.8348, 0.4992, 0.5967], ["C", 0.0003, 0.8329, 0.5972], ["C", 0.9983, 0.3332, 0.5977], ["Si", 0.1669, 0.6673, 0.5553], ["Si", 0.3331, 0.9999, 0.5554], ["Si", 0.1658, 0.1659, 0.555], ["Si", 0.3342, 0.5003, 0.5553], ["Si", 0.5003, 0.8326, 0.5555], ["Si", 0.4996, 0.3326, 0.5555], ["Si", 0.6659, 0.6651, 0.5558], ["Si", 0.8333, 0.0004, 0.5557], ["Si", 0.6662, 0.1664, 0.556], ["Si", 0.8337, 0.4998, 0.5551], ["Si", 0.0002, 0.8331, 0.5552], ["Si", 0.9991, 0.3331, 0.5555], ["C", 0.1667, 0.5, 0.5414], ["C", 0.3333, 0.8333, 0.5414], ["C", 0.1667, 1.0, 0.5414], ["C", 0.3333, 0.3333, 0.5414], ["C", 0.5, 0.6667, 0.5414], ["C", 0.5, 0.1667, 0.5414], ["C", 0.6667, 0.5, 0.5414], ["C", 0.8333, 0.8333, 0.5414], ["C", 0.6667, 1.0, 0.5414], ["C", 0.8333, 0.3333, 0.5414], ["C", 0.0, 0.6667, 0.5414], ["C", 0.0, 0.1667, 0.5414], ["Si", 0.1667, 0.5, 0.4991], ["Si", 0.3333, 0.8333, 0.4991], ["Si", 0.1667, 1.0, 0.4991], ["Si", 0.3333, 0.3333, 0.4991], ["Si", 0.5, 0.6667, 0.4991], ["Si", 0.5, 0.1667, 0.4991], ["Si", 0.6667, 0.5, 0.4991], ["Si", 0.8333, 0.8333, 0.4991], ["Si", 0.6667, 1.0, 0.4991], ["Si", 0.8333, 0.3333, 0.4991], ["Si", 0.0, 0.6667, 0.4991], ["Si", 0.0, 0.1667, 0.4991], ["C", 0.1667, 0.6667, 0.4851], ["C", 0.3333, 0.0, 0.4851], ["C", 0.1667, 0.1667, 0.4851], ["C", 0.3333, 0.5, 0.4851], ["C", 0.5, 0.8333, 0.4851], ["C", 0.5, 0.3333, 0.4851], ["C", 0.6667, 0.6667, 0.4851], ["C", 0.8333, 0.0, 0.4851], ["C", 0.6667, 0.1667, 0.4851], ["C", 0.8333, 0.5, 0.4851], ["C", 0.0, 0.8333, 0.4851], ["C", 0.0, 0.3333, 0.4851], ["Si", 0.1667, 0.6667, 0.4429], ["Si", 0.3333, 0.0, 0.4429], ["Si", 0.1667, 0.1667, 0.4429], ["Si", 0.3333, 0.5, 0.4429], ["Si", 0.5, 0.8333, 0.4429], ["Si", 0.5, 0.3333, 0.4429], ["Si", 0.6667, 0.6667, 0.4429], ["Si", 0.8333, 0.0, 0.4429], ["Si", 0.6667, 0.1667, 0.4429], ["Si", 0.8333, 0.5, 0.4429], ["Si", 0.0, 0.8333, 0.4429], ["Si", 0.0, 0.3333, 0.4429], ["C", 1.0, 0.5, 0.429], ["C", 0.1667, 0.8333, 0.429], ["C", 0.0, 0.0, 0.429], ["C", 0.1667, 0.3333, 0.429], ["C", 0.3333, 0.6667, 0.429], ["C", 0.3333, 0.1667, 0.429], ["C", 0.5, 0.5, 0.429], ["C", 0.6667, 0.8333, 0.429], ["C", 0.5, 1.0, 0.429], ["C", 0.6667, 0.3333, 0.429], ["C", 0.8333, 0.6667, 0.429], ["C", 0.8333, 0.1667, 0.429], ["Si", 1.0, 0.5, 0.3868], ["Si", 0.1667, 0.8333, 0.3868], ["Si", 0.0, 0.0, 0.3868], ["Si", 0.1667, 0.3333, 0.3868], ["Si", 0.3333, 0.6667, 0.3868], ["Si", 0.3333, 0.1667, 0.3868], ["Si", 0.5, 0.5, 0.3868], ["Si", 0.6667, 0.8333, 0.3868], ["Si", 0.5, 1.0, 0.3868], ["Si", 0.6667, 0.3333, 0.3868], ["Si", 0.8333, 0.6667, 0.3868], ["Si", 0.8333, 0.1667, 0.3868], ["C", 0.1667, 0.6667, 0.3727], ["C", 0.3333, 0.0, 0.3727], ["C", 0.1667, 0.1667, 0.3727], ["C", 0.3333, 0.5, 0.3727], ["C", 0.5, 0.8333, 0.3727], ["C", 0.5, 0.3333, 0.3727], ["C", 0.6667, 0.6667, 0.3727], ["C", 0.8333, 0.0, 0.3727], ["C", 0.6667, 0.1667, 0.3727], ["C", 0.8333, 0.5, 0.3727], ["C", 0.0, 0.8333, 0.3727], ["C", 0.0, 0.3333, 0.3727], ["H", 0.1667, 0.6667, 0.3488], ["H", 0.3333, 0.0, 0.3488], ["H", 0.1667, 0.1667, 0.3488], ["H", 0.3333, 0.5, 0.3488], ["H", 0.5, 0.8333, 0.3488], ["H", 0.5, 0.3333, 0.3488], ["H", 0.6667, 0.6667, 0.3488], ["H", 0.8333, 0.0, 0.3488], ["H", 0.6667, 0.1667, 0.3488], ["H", 0.8333, 0.5, 0.3488], ["H", 0.0, 0.8333, 0.3488], ["H", 0.0, 0.3333, 0.3488], ["Si", 0.9974, 0.4989, 0.0001], ["Si", 0.1652, 0.8312, 0.0008], ["Si", 0.9977, 0.0039, 0.9983], ["Si", 0.1661, 0.3303, 0.9998], ["Si", 0.3346, 0.6648, 0.0002], ["Si", 0.3376, 0.1697, 0.9985], ["Si", 0.5017, 0.5018, 0.0015], ["Si", 0.6682, 0.8372, 0.9993], ["Si", 0.4955, 0.9955, 0.0], ["Si", 0.6671, 0.3389, 0.0014], ["Si", 0.8346, 0.6694, 0.002], ["Si", 0.8319, 0.1683, 0.9995], ["C", 0.1668, 0.6646, 0.0138], ["C", 0.3319, 0.9994, 0.0136], ["C", 0.1675, 0.1649, 0.0135], ["C", 0.3331, 0.4992, 0.014], ["C", 0.4999, 0.8326, 0.0139], ["C", 0.5008, 0.3357, 0.0149], ["C", 0.6679, 0.6702, 0.0142], ["C", 0.8326, 0.0031, 0.014], ["C", 0.6641, 0.167, 0.0128], ["C", 0.8346, 0.5027, 0.0152], ["C", 0.0009, 0.8371, 0.0134], ["C", 0.9992, 0.3333, 0.0133], ["Si", 0.1667, 0.6659, 0.0561], ["Si", 0.3327, 1.0, 0.0559], ["Si", 0.1667, 0.1657, 0.0556], ["Si", 0.3332, 0.4996, 0.0562], ["Si", 0.5001, 0.8332, 0.056], ["Si", 0.4998, 0.3336, 0.0565], ["Si", 0.6669, 0.6675, 0.0563], ["Si", 0.8334, 0.0009, 0.0559], ["Si", 0.666, 0.1663, 0.0558], ["Si", 0.8336, 0.5005, 0.0567], ["Si", 0.0004, 0.8347, 0.056], ["Si", 0.9997, 0.3329, 0.0558], ["C", 0.1667, 0.5, 0.0701], ["C", 0.3333, 0.8333, 0.0701], ["C", 0.1667, 1.0, 0.0701], ["C", 0.3333, 0.3333, 0.0701], ["C", 0.5, 0.6667, 0.0701], ["C", 0.5, 0.1667, 0.0701], ["C", 0.6667, 0.5, 0.0701], ["C", 0.8333, 0.8333, 0.0701], ["C", 0.6667, 1.0, 0.0701], ["C", 0.8333, 0.3333, 0.0701], ["C", 0.0, 0.6667, 0.0701], ["C", 0.0, 0.1667, 0.0701], ["Si", 0.1667, 0.5, 0.1124], ["Si", 0.3333, 0.8333, 0.1124], ["Si", 0.1667, 1.0, 0.1124], ["Si", 0.3333, 0.3333, 0.1124], ["Si", 0.5, 0.6667, 0.1124], ["Si", 0.5, 0.1667, 0.1124], ["Si", 0.6667, 0.5, 0.1124], ["Si", 0.8333, 0.8333, 0.1124], ["Si", 0.6667, 1.0, 0.1124], ["Si", 0.8333, 0.3333, 0.1124], ["Si", 0.0, 0.6667, 0.1124], ["Si", 0.0, 0.1667, 0.1124], ["C", 0.1667, 0.6667, 0.1264], ["C", 0.3333, 0.0, 0.1264], ["C", 0.1667, 0.1667, 0.1264], ["C", 0.3333, 0.5, 0.1264], ["C", 0.5, 0.8333, 0.1264], ["C", 0.5, 0.3333, 0.1264], ["C", 0.6667, 0.6667, 0.1264], ["C", 0.8333, 0.0, 0.1264], ["C", 0.6667, 0.1667, 0.1264], ["C", 0.8333, 0.5, 0.1264], ["C", 0.0, 0.8333, 0.1264], ["C", 0.0, 0.3333, 0.1264], ["Si", 0.1667, 0.6667, 0.1686], ["Si", 0.3333, 0.0, 0.1686], ["Si", 0.1667, 0.1667, 0.1686], ["Si", 0.3333, 0.5, 0.1686], ["Si", 0.5, 0.8333, 0.1686], ["Si", 0.5, 0.3333, 0.1686], ["Si", 0.6667, 0.6667, 0.1686], ["Si", 0.8333, 0.0, 0.1686], ["Si", 0.6667, 0.1667, 0.1686], ["Si", 0.8333, 0.5, 0.1686], ["Si", 0.0, 0.8333, 0.1686], ["Si", 0.0, 0.3333, 0.1686], ["C", 1.0, 0.5, 0.1825], ["C", 0.1667, 0.8333, 0.1825], ["C", 0.0, 0.0, 0.1825], ["C", 0.1667, 0.3333, 0.1825], ["C", 0.3333, 0.6667, 0.1825], ["C", 0.3333, 0.1667, 0.1825], ["C", 0.5, 0.5, 0.1825], ["C", 0.6667, 0.8333, 0.1825], ["C", 0.5, 1.0, 0.1825], ["C", 0.6667, 0.3333, 0.1825], ["C", 0.8333, 0.6667, 0.1825], ["C", 0.8333, 0.1667, 0.1825], ["Si", 1.0, 0.5, 0.2247], ["Si", 0.1667, 0.8333, 0.2247], ["Si", 0.0, 0.0, 0.2247], ["Si", 0.1667, 0.3333, 0.2247], ["Si", 0.3333, 0.6667, 0.2247], ["Si", 0.3333, 0.1667, 0.2247], ["Si", 0.5, 0.5, 0.2247], ["Si", 0.6667, 0.8333, 0.2247], ["Si", 0.5, 1.0, 0.2247], ["Si", 0.6667, 0.3333, 0.2247], ["Si", 0.8333, 0.6667, 0.2247], ["Si", 0.8333, 0.1667, 0.2247], ["C", 0.1667, 0.6667, 0.2388], ["C", 0.3333, 0.0, 0.2388], ["C", 0.1667, 0.1667, 0.2388], ["C", 0.3333, 0.5, 0.2388], ["C", 0.5, 0.8333, 0.2388], ["C", 0.5, 0.3333, 0.2388], ["C", 0.6667, 0.6667, 0.2388], ["C", 0.8333, 0.0, 0.2388], ["C", 0.6667, 0.1667, 0.2388], ["C", 0.8333, 0.5, 0.2388], ["C", 0.0, 0.8333, 0.2388], ["C", 0.0, 0.3333, 0.2388], ["H", 0.1667, 0.6667, 0.2627], ["H", 0.3333, 0.0, 0.2627], ["H", 0.1667, 0.1667, 0.2627], ["H", 0.3333, 0.5, 0.2627], ["H", 0.5, 0.8333, 0.2627], ["H", 0.5, 0.3333, 0.2627], ["H", 0.6667, 0.6667, 0.2627], ["H", 0.8333, 0.0, 0.2627], ["H", 0.6667, 0.1667, 0.2627], ["H", 0.8333, 0.5, 0.2627], ["H", 0.0, 0.8333, 0.2627], ["H", 0.0, 0.3333, 0.2627], ["N", 0.1679, 0.8404, 0.6516], ["Ti", 0.3266, 0.8299, 0.6701], ["O", 0.8048, 0.0131, 0.906], ["O", 0.9785, 0.6297, 0.8649], ["O", 0.8514, 0.4873, 0.8059], ["O", 0.211, 0.1542, 0.91], ["O", 0.9863, 0.0414, 0.8092], ["O", 0.848, 0.6648, 0.6474], ["O", 0.7341, 0.526, 0.7484], ["O", 0.4759, 0.9812, 0.9631], ["O", 0.142, 0.5397, 0.7979], ["O", 0.8298, 0.5083, 0.9201], ["O", 0.5529, 0.1994, 0.7506], ["Al", 0.2697, 0.272, 0.9415], ["O", 0.9374, 0.3331, 0.9044], ["Ti", 0.1743, 0.8282, 0.767], ["O", 0.8747, 0.8691, 0.8621], ["O", 0.473, 0.9653, 0.6473], ["Al", 0.8546, 0.6834, 0.7248], ["O", 0.1796, 0.4535, 0.7452], ["O", 0.1704, 0.3222, 0.9642], ["Ti", 0.8076, 0.3179, 0.9347], ["O", 0.0798, 0.2014, 0.8663], ["O", 0.3072, 0.1594, 0.6476], ["Ti", 0.8207, 0.8589, 0.6767], ["Ti", 0.5287, 0.0265, 0.7297], ["Al", 0.8322, 0.1741, 0.6875], ["O", 0.5883, 0.8997, 0.7358], ["O", 0.6743, 0.363, 0.6473], ["O", 0.3337, 0.9705, 0.9165], ["O", 0.0348, 0.6772, 0.7434], ["Al", 0.8226, 0.001, 0.9445], ["Al", 0.3094, 0.3135, 0.6678], ["O", 0.8665, 0.379, 0.744], ["Al", 0.9223, 0.2174, 0.8733], ["O", 0.5334, 0.3678, 0.7954], ["O", 0.1611, 0.6386, 0.6938], ["Ti", 0.7163, 0.516, 0.7903], ["O", 0.8857, 0.2401, 0.7958], ["Al", 0.9995, 0.6683, 0.6705], ["N", 0.3595, 0.1846, 0.9607], ["Ti", 0.4555, 0.6018, 0.9301], ["O", 0.8244, 0.1659, 0.9616], ["Al", 0.2608, 0.2976, 0.8827], ["O", 0.9643, 0.3733, 0.8501], ["O", 0.7218, 0.6677, 0.8092], ["Ti", 0.269, 0.9508, 0.8317], ["Al", 0.9737, 0.7851, 0.8724], ["O", 0.0175, 0.1464, 0.7451], ["Ti", 0.3679, 0.1437, 0.7687], ["O", 0.1971, 0.1631, 0.6941], ["Ti", 0.6873, 0.5323, 0.9408], ["O", 0.3456, 0.6671, 0.9631], ["O", 0.8383, 0.6687, 0.9644], ["Ti", 0.9859, 0.9921, 0.7669], ["O", 0.6889, 0.1777, 0.7075], ["O", 0.3773, 0.94, 0.703], ["N", 0.5721, 0.7716, 0.8525], ["O", 0.3942, 0.9106, 0.8519], ["Al", 0.4609, 0.1134, 0.9403], ["O", 0.9777, 0.4952, 0.9635], ["O", 0.6379, 0.627, 0.9158], ["O", 0.9976, 0.9873, 0.6479], ["Ti", 0.6678, 0.4936, 0.6743], ["Al", 0.1394, 0.997, 0.6721], ["O", 0.325, 0.2803, 0.7496], ["Al", 0.8341, 0.0788, 0.8108], ["O", 0.491, 0.6734, 0.7814], ["O", 0.5169, 0.5125, 0.9645], ["O", 0.8314, 0.176, 0.6488], ["O", 0.1459, 0.6536, 0.9163], ["Al", 0.1873, 0.9843, 0.9026], ["O", 0.4848, 0.4657, 0.6499], ["O", 0.3901, 0.324, 0.8578], ["Ti", 0.2809, 0.515, 0.7826], ["O", 0.2871, 0.4333, 0.6943], ["Al", 0.6505, 0.8152, 0.7594], ["O", 0.0194, 0.8183, 0.9117], ["O", 0.1531, 0.8038, 0.9641], ["O", 0.1478, 0.8062, 0.8071], ["O", 0.6763, 0.8507, 0.963], ["Ti", 0.3343, 0.8003, 0.9348], ["Al", 0.9598, 0.4105, 0.8103], ["Ti", 0.4074, 0.7602, 0.8674], ["O", 0.6846, 0.8289, 0.6478], ["O", 0.8356, 0.011, 0.6952], ["Al", 0.6925, 0.347, 0.7293], ["O", 0.1753, 0.3392, 0.646], ["Al", 0.0326, 0.0344, 0.847], ["O", 0.632, 0.2016, 0.9209], ["Ti", 0.0096, 0.6685, 0.9383], ["O", 0.976, 0.0077, 0.9623], ["O", 0.7081, 0.9143, 0.7939], ["Ti", 0.0304, 0.4999, 0.7301], ["Ti", 0.1892, 0.2788, 0.7274], ["O", 0.8227, 0.8193, 0.7499], ["O", 0.9961, 0.8365, 0.694], ["N", 0.1455, 0.959, 0.8617], ["Ti", 0.0539, 0.5256, 0.8776], ["O", 0.6764, 0.3589, 0.9648], ["N", 0.1471, 0.984, 0.7591], ["Ti", 0.1624, 0.4827, 0.6744], ["O", 0.0147, 0.5208, 0.6476], ["O", 0.8659, 0.5486, 0.6975], ["Al", 0.6122, 0.7419, 0.8146], ["O", 0.3716, 0.9484, 0.7627], ["O", 0.3212, 0.6603, 0.6485], ["Al", 0.7368, 0.9069, 0.8729], ["O", 0.7168, 0.6801, 0.6972], ["N", 0.3322, 0.433, 0.9139], ["O", 0.2841, 0.385, 0.8056], ["N", 0.4445, 0.7654, 0.9101], ["O", 0.802, 0.0698, 0.8502], ["N", 0.3251, 0.1185, 0.809], ["Al", 0.3884, 0.3101, 0.8201], ["O", 0.2327, 0.5905, 0.8632], ["O", 0.001, 0.3475, 0.6965], ["O", 0.5776, 0.3699, 0.7021]]}, "definitions": "The barrier for holes is the channel's valence edge less the insulator's, and that for electrons is the insulator's conduction edge less the channel's. By our own rule, the glass's valence edge passes over one filled level for every 20 anions, which in oxides usually puts it 0.2 to 0.7 eV under the highest, and with nitrogen can put it further. Its conduction edge passes over up to as many empty levels that are spread over fewer than ten atoms.", "run_times": ["r²SCAN and HSE06 on the channel's crystal (8 atoms): 8 s on 16 vCPUs (Intel Xeon).", "melt, quench and vibrations of the glass with PET-MAD, 6 runs (112 atoms): 2,227 to 2,305 s each on 4 vCPUs (AMD EPYC).", "r²SCAN relaxation of the glass in the DFT code, 6 runs (112 atoms): 220 to 938 s each on 16 vCPUs (AMD EPYC).", "levels of the glass in the DFT code, once with HSE06 and twice with dielectric-dependent PBE0, 6 runs (112 atoms): 280 to 652 s each on 16 vCPUs (AMD EPYC).", "melt and quench of the insulator on the channel with PET-MAD, 10 runs (286 atoms): 1,149 to 1,567 s each on 16 vCPUs (AMD EPYC).", "r²SCAN relaxation of the stack in the DFT code, 10 runs (382 atoms): 192 to 614 s each on 16 vCPUs (Intel Xeon)."]}